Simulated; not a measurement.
{"formula": "K6H3ClF2", "space_group": "C2/m", "property": "effective masses", "method": {"name": "r²SCAN without spin–orbit coupling or phonons, as the bare bands' conductivity masses, averaged over each edge's carriers at 300 K", "program": "The DFT code and BoltzTraP2 26.3.1", "known_error": "We have no test on bands as narrow as its holes', whose masses depend strongly on the functional, and whose real carriers often hop as small polarons, while in our tests the electrons' masses of 12 semiconductors were 8% off HSE06's."}, "notes": ["A carrier's mass is the harmonic mean over directions.", "The distance to the next band is the least at one k-point, among the states within 0.1 eV of the edge.", "Values are capped at 50 mₑ. A heavier mass is only rough, and the interpolation's noise can make it far too light.", "Coordinates of k are in the reciprocal axes of the conventional cell.", "The remaining notes are on the crystal's structure and ground state.", "The gap in r²SCAN is typically 20 to 30% too narrow, by our tests."], "structure": {"cell": {"a": 17.486, "b": 3.997, "c": 8.061, "beta": 103.18}, "sites": [["K", "4i", 0.1712, 0, 0.0727], ["K", "4i", 0.1749, 0, 0.6033], ["K", "4i", 0.4957, 0, 0.2222], ["H", "2a", 0, 0, 0], ["H", "4i", 0.333, 0, 0.6754], ["Cl", "2c", 0, 0, 0.5], ["F", "4i", 0.3298, 0, 0.1577]], "relaxed_in": "r²SCAN", "starting_structure": "a calculated one from the Alexandria database"}, "values": {"electron_mass_mₑ": 0.58, "electron_masses_by_direction_mₑ": {"at 21° from [10−1]": 0.49, "across that direction": 0.64}, "electron_density_of_states_mass_mₑ": 0.58, "effective_density_of_conduction_states_at_300_K_per_cm3": 1.1e+19, "conduction_bottom_at": "zone-boundary point k = (1, 0, −0.5)", "distance_to_the_next_conduction_band_eV": 0.83, "hole_mass_mₑ": 9.5, "hole_masses_by_direction_mₑ": {"along b": 4.1, "at 20° from [101]": 14, "at 22° from [10−1]": "over 50"}, "hole_density_of_states_mass_mₑ": 17, "effective_density_of_valence_states_at_300_K_per_cm3": 1.7e+21, "valence_top_at": "near k = (0.83, 0.39, 0.08)", "distance_to_the_next_valence_band_eV": 0.0}, "ground_state": {"method": "r²SCAN", "program": "dft", "energy_above_hull_meV_per_atom": 31, "magnetic_order": "none"}, "notes_on_the_results": {"notes": ["Holes, whose edge lies at a point near k = (0.83, 0.39, 0.08): 4.12 mₑ along b, 14.5 at 20° from [101] and 280 at 22° from [10−1], with a harmonic mean of 9.52. Their density-of-states mass, with all bands and valleys, is 16.5 mₑ. At the edge's own wavevector, the next band lies 0.15 eV lower. Among the states within 0.1 eV of the edge, that vertical distance falls to zero."]}, "run_times": {"this_property": ["r²SCAN single point with band energies, 5 runs (12 atoms, 36 k-points): from 7 s (bands at 60 k-points) to 22 s (bands at 300 k-points) on 16 vCPUs (Intel Xeon), summing to 78 s.", "r²SCAN single point with band energies (12 atoms, 36 k-points, bands at 1 k-point): 10 s on 4 vCPUs (Intel Xeon).", "BoltzTraP2, band interpolation and Boltzmann transport (12 atoms, 4 bands, 581 irreducible k-points): 4 s on 4 vCPUs (AMD EPYC).", "Together these used 22 vCPU-minutes."]}}